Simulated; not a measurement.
{"series": "Si on P in AlP", "what_changes": "the dopant's concentration, and with it the shape of its ordered array", "about": "These values are gathered from the members' own records, and the series may have further members that aren't given here. A pair of members is compared in the methods that have both. The methods disagree on it if two put it in opposite orders, each by more than any stated margin, and it's otherwise too close to tell if one is within that margin. Signs are counted likewise. A percentage is null where the mean size is within the margin. Agreement between methods doesn't show that they're right.", "quantities": [{"quantity": "the lattice's mean linear strain over the dopants' density, in Å³", "methods_and_checks": ["r²SCAN in VASP 6.6.1 (our patched build): the stress of an ordered supercell, relaxed at the undoped lattice, over the host's stiffness. Against measured lattices, for 17 dopants in Si, Ge, diamond, GaAs, GaSb and two oxides, the median error in the strain over the dopants' density was 0.25 Å³, or 9%, with every sign right, which passed our check. In those oxides, Nb's in SrTiO₃ was 1% too large, and Sn's in In₂O₃ 37% too small. It has no layered host."], "members": [{"member": "1.56% of the P sites (3.8×10²⁰ cm⁻³)", "note": "Another site or form lies close, and the other methods might prefer it. In r²SCAN, TASK and LAK it has a moment. In r²SCAN, TASK and LAK its carriers are neither clearly free nor clearly bound. In r²SCAN, TASK and LAK a band edge isn't well defined.", "r²SCAN": 2.02}, {"member": "3.12% of the P sites (7.6×10²⁰ cm⁻³)", "note": "Another site or form lies close, and the other methods might prefer it. In HSE06, r²SCAN, TASK and LAK it has a moment. In HSE06, r²SCAN, TASK and LAK its carriers are neither clearly free nor clearly bound. In HSE06, r²SCAN, TASK and LAK a band edge isn't well defined.", "r²SCAN": 2.02}, {"member": "6.25% of the P sites (1.5×10²¹ cm⁻³)", "note": "In HSE06, r²SCAN, TASK and LAK its carriers are neither clearly free nor clearly bound. In HSE06, r²SCAN, TASK and LAK a band edge isn't well defined.", "r²SCAN": 1.93}]}]}